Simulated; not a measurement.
{"formula": "HfZrCTe", "space_group": "P6_3mc", "property": "relaxed structure and formation energy", "method": {"name": "r²SCAN", "program": "dft", "known_error": "On compounds other than oxides and halides in our tests, it missed measured formation enthalpies by 0.06 eV per atom and volumes by 1.6% on average. Its competing phases and elements may have used any of our builds. Put on one zero, their energies agreed within 0.13 meV per atom in nine of ten, but about one magnetic run in fifty ended in another state."}, "notes": ["A learned potential took the relaxation's first steps, and DFT finished it. No distortion of lower symmetry was looked for, except any that an order of spins or orbitals brings, so the crystal may be unstable against one.", "The values with spin–orbit coupling rest on a further run, with no atom moved. All the others leave it out.", "The hull is built from a list of measured and predicted phases of these elements, in the same method. Most of those were relaxed by a learned potential and then loosely by DFT, which in a few left the potential's cell as it was.", "In our tests the cohesive energies of 22 transition metals missed by 0.4 eV per atom on average, and a compound carries its elements' errors in proportion.", "The states at the Fermi level are averaged over about 0.1 eV.", "Our list of phases has no other structure of this formula, so none was compared."], "structure": {"cell": {"a": 3.541, "c": 13.19}, "sites": [["Hf", "2b", "1/3", "2/3", 0], ["Zr", "2b", "1/3", "2/3", 0.324], ["C", "2a", 0, 0, 0.4159], ["Te", "2b", "1/3", "2/3", 0.6605]], "relaxed_in": "r²SCAN", "before_relaxation": {"source": "a calculated one from the Open Quantum Materials Database", "space_group": "P6_3mc", "cell": {"a": 3.536, "c": 13.272}, "sites": [["Hf", "2b", "1/3", "2/3", 0], ["Zr", "2b", "1/3", "2/3", 0.3237], ["C", "2a", 0, 0, 0.416], ["Te", "2b", "1/3", "2/3", 0.6605]]}}, "values": {"formation_energy_eV_per_atom": -0.998, "energy_above_hull_meV_per_atom": 64, "cohesive_energy_eV_per_atom": 6.48, "band_gap_eV": 0.0, "states_at_fermi_level_per_eV_per_atom": 0.19, "unenhanced_sommerfeld_coefficient_mJ_per_K2_per_mol_of_atoms": 0.45, "density_g_per_cm3": 9.49, "volume_Å3_per_atom": 17.9, "magnetic_order": "none", "formation_energy_with_spin_orbit_eV_per_atom": -0.993, "band_gap_with_spin_orbit_eV": 0.0, "states_at_fermi_level_with_spin_orbit_per_eV_per_atom": 0.2, "dimensions_of_bonding": 3, "is_polar": true, "nearest_neighbours_Å": {"Hf–C": 2.33, "Zr–C": 2.38, "Hf–Te": 2.94}, "neighbours": {"Hf": "3 C at 2.33 Å, 3 Te at 2.94 Å, 3 Zr at 3.09 Å and 6 Hf at 3.54 Å [HfC₃Te₃ octahedron, angles 74 to 99°]", "Zr": "3 C at 2.38 Å, 3 Te at 2.97 Å, 3 Hf at 3.09 Å and 6 Zr at 3.54 Å [ZrC₃Te₃ octahedron, angles 73 to 96°]", "C": "3 Hf at 2.33 Å and 3 Zr at 2.38 Å", "Te": "3 Hf at 2.94 Å and 3 Zr at 2.97 Å"}, "lowest_mixture_of_other_formulas": [{"formula": "HfC", "space_group": "Fm-3m", "share_of_atoms": 0.5, "formation_energy_eV_per_atom": -1.086, "structure_is_from": "the Materials Project"}, {"formula": "ZrTe", "space_group": "P-6m2", "share_of_atoms": 0.5, "formation_energy_eV_per_atom": -1.039, "structure_is_from": "the Materials Project"}], "energy_above_that_mixture_meV_per_atom": 64}, "notes_on_the_results": {"notes": ["Through its 3 C and 3 Te, Hf shares a face with 1 Zr, edges with 6 Hf and 3 Zr, and corners with 9 Zr. Through its 3 C and 3 Te, Zr shares a face with 1 Hf, edges with 3 Hf and 6 Zr, and corners with 9 Hf.", "The formation energy is relative to hcp Hf, ω-Zr (lower in r²SCAN than its usual form), graphite and trigonal Te.", "No lower state came from starting with parallel spins.", "Its electrons could fill whole bands, but these overlap the next by at least 0.99 eV."]}, "run_times": {"relaxation_and_ground_state": ["The learned potential PET-MAD, first guess at the structure, which DFT may not use (8 atoms): 9 s on 4 vCPUs (AMD EPYC).", "r²SCAN single point, 5 runs (8 atoms): from 11 s (300 k-points, light settings) to 23 s (784 k-points) on 4 vCPUs (AMD EPYC), summing to 76 s.", "r²SCAN relaxation (8 atoms, 363 k-points, 6 steps): 30 s on 4 vCPUs (AMD EPYC).", "r²SCAN single point with band energies (8 atoms, 363 k-points, bands at 144 k-points): 28 s on 4 vCPUs (AMD EPYC).", "r²SCAN single point with density of states (8 atoms, 192 k-points, 1,536-point k-mesh for the density of states): 23 s on 4 vCPUs (AMD EPYC).", "r²SCAN+SOC single point with density of states (8 atoms, 192 k-points, 1,536-point k-mesh for the density of states): 24 s on 16 vCPUs (AMD EPYC).", "Together these used 17 vCPU-minutes."]}}